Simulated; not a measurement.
{"formula": "Rb2HgTcCl6", "space_group": "C2/m", "property": "magnetic ground state among collinear orders", "method": {"name": "r²SCAN+rVV10", "program": "dft", "known_error": "On insulators without a U in our tests, it told rightly whether a magnet has a net moment or is an antiferromagnet in 124 of 135, missed measured ordered moments by 0.4 μB on average, and gave an order to 9 of 22 that really have none. Its competing phases and elements may have used any of our builds. Put on one zero, their energies agreed within 0.13 meV per atom in nine of ten, but about one magnetic run in fifty ended in another state."}, "notes": ["The moments are spins alone, and a site's is that within a sphere whose radius is about 0.4 of its atom's shortest bond. That holds only a third to three quarters of a 4d or 5d ion's spin.", "A label such as Cl2 counts that element's sites, in the structure's order.", "The values with spin–orbit coupling rest on a further run, with no atom moved and the spins started along c. All the others leave it out.", "Without a U, the gap in r²SCAN+rVV10 of a compound with moments on an open d shell can be several times too narrow.", "The nearest spins form triangles, whose three spins can't all be opposed. So a non-collinear order, which this search leaves out, may be lower."], "caution": "Some of these results are doubtful; see the notes after them.", "values": {"magnetic_order": "antiferromagnetic", "kind_of_order_is_decided_in_this_method": true, "net_moment_μB_per_formula_unit": 0.0, "site_moments_μB": {"Tc": [2.05, -2.05], "Cl2": [0.05, -0.05], "Cl1": [0.05, -0.05]}, "with_spin_orbit": {"sizes_of_spin_moments_μB": {"Tc": 2.05}}, "without_it_on_the_same_k_points": {"sizes_of_spin_moments_μB": {"Tc": 2.05}}, "list_of_orders_from_another_structure_or_filling": [{"order": "the ground state's order (spins opposed in 2/3 of the Tc–Tc pairs at 6.92 Å and 1/3 at 10.53 Å)", "energy_meV_per_magnetic_atom": -3.7}, {"order": "spins opposed in 2/3 of the Tc–Tc pairs at 6.92 Å and 2/3 at 10.53 Å", "energy_meV_per_magnetic_atom": -3.7}, {"order": "spins opposed in none of the Tc–Tc pairs at 6.92 Å and all at 10.53 Å", "energy_meV_per_magnetic_atom": 0.0}, {"order": "parallel spins", "energy_meV_per_magnetic_atom": 0}]}, "structure": {"cell": {"a": 11.982, "b": 6.923, "c": 9.422, "beta": 112.54}, "sites": [["Rb", "4i", 0.2899, 0, 0.3515], ["Hg", "2a", 0, 0, 0], ["Tc", "2c", 0, 0, 0.5], ["Cl", "4i", 0.2072, 0, 0.6621], ["Cl", "8j", 0.0355, 0.2415, 0.345]], "relaxed_in": "r²SCAN+rVV10", "starting_structure": "a calculated one from the Open Quantum Materials Database"}, "ground_state": {"method": "r²SCAN+rVV10", "program": "dft", "energy_above_hull_meV_per_atom": 121}, "notes_on_the_results": {"notes": ["By their coarse meshes of k-points, the list's energies can be several meV off.", "The runs in the list of orders had another structure, spin state or filling of the orbitals than the ground state, so their energies don't measure the coupling of its spins.", "The crystal's relaxation began in space group R-3 with 10 atoms in the primitive cell, and didn't keep that symmetry.", "Spins are opposed in 2/3 of the Tc–Tc pairs at 6.92 Å and in all at 9.42 Å. With its spins parallel, the net moment is 3.00 μB per formula unit, which counts the spin outside the spheres too.", "This is the lowest state found from nine collinear starts. The list's distances and energies, per Tc, are from rougher runs with fewer k-points, on one structure from earlier in the search, far from the final one. With the two compared states relaxed and with the full k-points, this state lies 7.5 meV per Tc below parallel spins.", "Parallel spins gain 167 meV per Tc by a distortion that changes the crystal's symmetry, to which an opposed order led, and the comparison allows for that."]}}